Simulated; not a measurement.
{"formula": "PbS", "space_group": "Fm-3m", "property": "a dopant's or impurity's charge states, levels and formation energy", "of": {"defect": "interstitial Au"}, "series": ["Guests between the atoms in PbS (Fm-3m)", "Au between the atoms in different crystals"], "results": {"r²SCAN+rVV10": {"method": {"name": "r²SCAN+rVV10 supercell at one k-point, searched from several starting structures in PBEsol, corrected for its size, and set against HSE06's band edges, with the energies of the states that are stable or nearly so from a larger supercell of 128 atoms at four k-points", "program": "VASP 6.6.1 for the supercells and the alignment of the band edges, and our DFT code for the host's permittivities, gap in HSE06 and competing phases, with our own scripts for the search, the relaxations and the size correction", "known_error": "As it's run here, against 10 measured levels of interstitials (all in Si or Ge), this method was 0.08 eV off on average, or 7% of the gap (18% at worst), where guessing mid-gap is 27% off. Any that it didn't find in the gap (2) count as at its edge. That passed our mark. As it's run here, against 33 measured levels of 4d and 5d metals on a site (21 in Si or Ge), this method was 0.18 eV off on average, or 14% of the gap (35% at worst), and mostly too high, where guessing mid-gap is 26% off. Any that it didn't find in the gap (5) count as at its edge. That passed our mark. For impurities of all sorts it missed our pass mark in Ge, since it lacked over a fifth of the levels and it often mistook the change from one guest to another: 29 levels were 24% of the gap off on average, and mostly too high. The tests of the method as it's run here weren't blind: the calculation, and our rules for which values count, were refined after results on those cases had been seen, though nothing was fitted to them. Formation energies were checked only for 8 interstitial 3d metals in Si, and were 0.43 eV (16%) from measured ones on average, and mostly too low.", "formation_energies": "They are VASP's, all raised by 0.01 eV, which is our DFT code's difference from it on single points at a charge of +1, each with its own elements. That is because VASP's PAW files here are lighter."}, "values": {"host_band_gap_in_HSE06_eV": 0.8, "stable_charges": [1, 0], "transition_levels": [{"charges": "+1/0", "rests_on": "a hydrogen-like model with r²SCAN's band mass", "above_valence_band_eV": 0.8, "below_conduction_band_eV": 0.0, "kind": "shallow donor"}], "formation_energy_with_fermi_level_at_valence_band_top_eV": {"+1": 1.15, "0": 1.96, "-1": 3.11}, "formation_energy_with_fermi_level_in_mid_gap_eV": 1.55, "growth_for_these_energies": {"favours_the_defect": "most", "chemical_potentials_from_elements_at_0_K_eV": {"Au": 0.0}, "in_equilibrium_with": ["elemental Au"]}}, "bader_charges": {"method": "Bader's partition of r²SCAN+rVV10's density in our DFT code, on VASP's structures and spins, in units of e. They are usually much smaller than formal charges.", "by_the_cell's_charge": {"+1": {"guest": -0.03, "nearest_neighbours": [{"element": "Pb", "count": 2, "mean_charge": 0.99, "in_the_perfect_crystal": 1.06}, {"element": "S", "count": 2, "mean_charge": -0.84, "in_the_perfect_crystal": -1.06}]}}}, "second_code": {"method": "Our DFT code repeated the stable states in r²SCAN+rVV10 as single points on VASP's structures and spins, with its own PAW files and its own energies of the elements. It then searched each for a lower electronic state, with the spin free and the atoms held. The structures, the band edges, any change in a larger supercell and any hydrogen-like estimate are taken from the first calculation, so those aren't checked.", "formation_energy_from_the_elements_in_mid_gap": {"VASP_eV": 1.55, "dft_eV": 1.55, "difference_as_percent": 0.5}, "search_by_charge": {"+1": "It found no state more than 0.05 eV lower."}}}, "HSE06": {"method": {"name": "HSE06 supercell at one k-point, with the atoms relaxed from where r²SCAN+rVV10 left them after a search in PBEsol, and corrected for its size, with r²SCAN+rVV10's changes of energy in a larger supercell of 128 atoms at four k-points", "program": "Our DFT code, after the semilocal runs in VASP 6.6.1, with our own scripts for the search, the relaxations and the size correction", "known_error": "As it's run here, against 9 measured levels of interstitials (all in Si or Ge), this method was 0.13 eV off on average, or 12% of the gap (28% at worst), where guessing mid-gap is 26% off. Any that it didn't find in the gap (2) count as at its edge. That missed our pass mark, since it lacked over a fifth of the levels. It gave no value for 1 more. As it's run here, against 33 measured levels of 4d and 5d metals on a site (21 in Si or Ge), this method was 0.12 eV off on average, or 10% of the gap (32% at worst), and mostly too high, where guessing mid-gap is 26% off. Any that it didn't find in the gap (6) count as at its edge. That passed our mark. For impurities of all sorts it missed our pass mark in Ge, since it lacked over a fifth of the levels and it often mistook the change from one guest to another: 30 levels were 24% of the gap off on average, and mostly too high. The tests of the method as it's run here weren't blind: the calculation, and our rules for which values count, were refined after results on those cases had been seen, though nothing was fitted to them."}, "values": {"host_band_gap_eV": 0.8, "stable_charges": [1, 0], "transition_levels": [{"charges": "+1/0", "rests_on": "a hydrogen-like model with r²SCAN's band mass", "above_valence_band_eV": 0.8, "below_conduction_band_eV": 0.0, "kind": "shallow donor"}]}}, "DD-RSH-CAM": {"method": {"name": "DD-RSH-CAM supercell at one k-point, with the atoms relaxed from where r²SCAN+rVV10 left them after a search in PBEsol, and corrected for its size, with r²SCAN+rVV10's changes of energy in a larger supercell of 128 atoms at four k-points", "program": "Our DFT code, after the semilocal runs in VASP 6.6.1, with our own scripts for the search, the relaxations and the size correction", "known_error": "As it's run here, against 9 measured levels of interstitials (all in Si or Ge), this method was 0.23 eV off on average, or 20% of the gap (54% at worst), and mostly too high, where guessing mid-gap is 26% off. Any that it didn't find in the gap (2) count as at its edge. That missed our pass mark, since it lacked over a fifth of the levels. It gave no value for 1 more. As it's run here, against 31 measured levels of 4d and 5d metals on a site (21 in Si or Ge), this method was 0.17 eV off on average, or 13% of the gap (32% at worst), and mostly too high, where guessing mid-gap is 25% off. Any that it didn't find in the gap (6) count as at its edge. That passed our mark. It gave no value for 2 more. For impurities of all sorts it missed our pass mark in Ge, since it lacked over a fifth of the levels and it often mistook the change from one guest to another: 30 levels were 23% of the gap off on average, and mostly too high. The tests of the method as it's run here weren't blind: the calculation, and our rules for which values count, were refined after results on those cases had been seen, though nothing was fitted to them."}, "values": {"host_band_gap_eV": 0.59, "stable_charges": [1, 0], "transition_levels": [{"charges": "+1/0", "rests_on": "a hydrogen-like model with r²SCAN's band mass", "above_valence_band_eV": 0.59, "below_conduction_band_eV": 0.0, "kind": "shallow donor"}]}}}, "agreement": "The functionals r²SCAN+rVV10, HSE06 and DD-RSH-CAM agree that this defect can turn positive (a donor level), and that it is stable at a charge of +1 and 0. A level counts here however deep it is, and needn't dope the crystal. The one level that can be compared is (+1/0): r²SCAN+rVV10, HSE06 and DD-RSH-CAM make it shallow by the same hydrogen-like model, and differ by under 1% of the gap. These results aren't independent: the hybrids start from r²SCAN+rVV10's structures and spins, or from each other's, and try no other charge, and r²SCAN+rVV10 takes HSE06's band edges.", "formation_energy_from_the_elements_in_mid_gap": {"about": "The guest comes from its element at 0 K, and any atom that it replaces returns to its own, so no compound limits their chemical potentials. The Fermi level is in the middle of HSE06's gap, and each method has its own lowest charge there. The elements have r²SCAN's structures and magnetic orders in each method, but for weak moments and moves worth under 0.05 eV, and any change that r²SCAN found in a larger supercell is added in each. Unless it's noted otherwise, the r²SCAN and rev-vdW-DF2 values are VASP's, shifted by our DFT code's difference from it on single points in r²SCAN. The HSE06 value comes from the same code and supercells as its levels, with no dispersion forces. The rev-vdW-DF2 value comes from single points in VASP on r²SCAN's structures and spins, at each charge within 0.5 eV of the lowest in r²SCAN. HSE06's and rev-vdW-DF2's formation energies haven't been checked against measurements.", "r²SCAN+rVV10": {"program": "VASP, shifted towards our DFT code", "charge": 1, "energy_eV": 1.55}, "HSE06": {"program": "our DFT code", "charge": 1, "energy_eV": 1.55, "by_charge_with_fermi_level_at_valence_band_top_eV": {"+1": 1.15}}, "rev-vdW-DF2": {"program": "VASP, shifted towards our DFT code", "charge": 1, "energy_eV": 1.7}, "agreement": {"on_the_sign": "they agree", "spread_eV": 0.15, "spread_as_percent_of_the_mean_size": 9}}, "explaining_quantities": {"about": "These are for the first supercell, and the charges that came out stable, except those whose energy is only an estimate. Each functional relaxes from the last one's structure, and stops once it's predicted to gain under 8 meV more (16 in r²SCAN, after its first step), so distances may be a few hundredths of an Å off its own minimum, or still the last one's. One k-point can split bonds that should be equal, by as much as 6% for a soft centre in a narrow gap, and so a splitting of that size doesn't show a real distortion. A guest's move off its site may be false too. Orbitals are Kohn–Sham ones at the supercell's one k-point, which misses the band edges, and count from that functional's own valence-band top with no correction for the cell's charge, so they aren't transition levels. The nearest atoms needn't all be bonded.", "host_band_edges_on_r²SCAN+rVV10's_structure_with_the_mean_potentials_aligned": {"r²SCAN+rVV10": {"valence_band_top_eV": 0.0, "conduction_band_bottom_eV": 0.6}, "HSE06": {"valence_band_top_eV": -0.15, "conduction_band_bottom_eV": 0.66}}, "host_static_permittivity_in_r²SCAN_principal_values": [217.1, 217.1, 217.1], "r²SCAN+rVV10": {"moments_and_shares": "within VASP's atomic spheres", "by_charge": {"+1": {"nearest_atoms_Å": {"S": [2.31, 2.31], "Pb": [2.71, 2.72]}, "largest_move_of_a_host_atom_Å": 0.62, "the_cell's_moment_μB": 0, "highest_filled_orbital": {"eV": -0.38, "percent_on_the_guest": 0}, "lowest_empty_orbital": {"eV": 0.79, "percent_on_the_guest": 12}}}}, "HSE06": {"moments_and_shares": "Hirshfeld's and Voronoi's, in our DFT code", "by_charge": {"+1": {"nearest_atoms_Å": {"S": [2.31, 2.31], "Pb": [2.73, 2.73]}, "largest_move_of_a_host_atom_Å": 0.63, "the_cell's_moment_μB": 0, "highest_filled_orbital": {"eV": -0.43, "percent_on_the_guest": 0}, "lowest_empty_orbital": {"eV": 1.04, "percent_on_the_guest": 5}}}}, "DD-RSH-CAM": {"moments_and_shares": "Hirshfeld's and Voronoi's, in our DFT code", "by_charge": {"+1": {"nearest_atoms_Å": {"S": [2.32, 2.32], "Pb": [2.73, 2.73]}, "largest_move_of_a_host_atom_Å": 0.63, "the_cell's_moment_μB": 0, "highest_filled_orbital": {"eV": -0.46, "percent_on_the_guest": 0}, "lowest_empty_orbital": {"eV": 0.82, "percent_on_the_guest": 5}}}}}, "structure": {"host": {"relaxed_in": "r²SCAN+rVV10", "relaxed_by": "our DFT code", "cell": {"a": 5.942}, "sites": [["Pb", "4a", 0, 0, 0], ["S", "4b", 0.5, 0.5, 0.5]], "starting_structure": "a measured one from the Crystallography Open Database"}, "defect_in_r²SCAN+rVV10": {"supercell_vectors_Å": [[8.913, 0.0, -8.913], [0.0, 8.913, -8.913], [8.913, 8.913, 0.0]], "the_16_nearest_atoms_from_the_guest_by_charge_Å": {"+1": [["S", -1.63, 0.04, 1.64], ["S", 1.64, 0.01, -1.63], ["Pb", -1.91, 0.08, -1.92], ["Pb", 1.93, 0.07, 1.92], ["Pb", -1.47, -2.93, 1.46], ["Pb", 1.46, -2.94, -1.47], ["S", -1.5, -2.92, -1.52], ["Pb", 1.47, 2.99, -1.47], ["Pb", -1.47, 3.0, 1.47], ["S", 1.55, -2.94, 1.55], ["S", -1.51, 2.99, -1.52], ["S", 1.56, 2.98, 1.55], ["Pb", -4.53, 0.03, 1.49], ["Pb", 1.5, 0.03, -4.53], ["Pb", -1.5, 0.04, 4.54], ["Pb", 4.55, 0.04, -1.5]]}}}, "notes": {"on all the methods": ["Charges from +3 to −1 were calculated, in a supercell of 54 atoms whose images lie 12.6 Å apart. There, at one mean-value k-point, away from Γ, VASP relaxed 90 defect structures with PBEsol, and then, with r²SCAN+rVV10, the best at each charge that the defect held. A relaxation stops, often at its first step in the second functional, once it is predicted to gain under 4 meV more in the first or 8 meV in the second (16 after its first step), and that gain is counted. One that runs out of steps may have up to 50 meV left. The size correction (after Kumagai and Oba) uses a static permittivity of over 200. Of the structures in PBEsol, 72 began from random places, at charges of +1, 0 and −1, and 23 of these came to no usable end. An earlier best structure at each such charge was also relaxed further in PBEsol, towards a tolerance of 0.2 meV. Where PBEsol left other forms near the best there, the lowest few were relaxed in r²SCAN+rVV10 too. Last, one in PBEsol began from the best structure of a nearby charge. That stage, with its finds carried to nearby charges, lowered the first supercell's own state by 0.51 eV at +1 and 0.35 eV at 0.", "Only its likeliest places and some random ones were calculated, so a lower one may have been missed.", "A guest that takes a host atom's site, and leaves that atom between the others, can count as this defect too, but the search often misses such forms. The values aren't compared with those of the two as separate defects, which may cost less.", "Only the nearest neighbours are listed, so longer bonds may be left out.", "Every value leaves out spin–orbit coupling, which in r²SCAN+rVV10 narrows the host's gap by 0.48 eV (82%). It is strong in the 5d shell of Au, so any level or spin that involves that shell is less sure.", "The host was relaxed with its symmetry kept. On a coarser k-mesh that both codes took, VASP's gap with the supercell's PAW files differs from our DFT code's in HSE06 by +0.011 eV (+1.4%), and in DD-RSH-CAM by +0.051 eV (+8.7%). The conduction-band bottom is set by our DFT code's gap, so depths below it from VASP's cells would change by as much against VASP's own.", "DD-RSH-CAM's share of exact exchange comes from the electronic permittivity in r²SCAN, and wasn't made self-consistent. Fitted to the screening in the random-phase approximation on r²SCAN's bands, its inverse range is 1.22 Å⁻¹.", "Spin–orbit coupling closes the host's gap in r²SCAN, or nearly does, and may invert its bands, so that gap's change may understate how far the edges move.", "The search can still miss a lower structure. In 91 settled defects of a random sample, twelve further random starting structures at each charge that they held lowered the least energy at some Fermi level by over 0.1 eV in 11, in r²SCAN's first supercell. The median of those falls was 0.4 eV (17% of the gap), and the largest 1.9 eV. Counting unstable charges too, 27 of 424 states fell by over 0.1 eV. This record's search had one more round than was tested there, and how often that still misses a structure wasn't measured.", "At a charge of 0, the search's last stage replaced its earlier state, for a gain of under 0.5 eV. That earlier state could still be the lower in a larger supercell or a hybrid.", "To scale any error here, 0.1 eV is 12% of this crystal's gap in HSE06. The tests and other runs of ours that the methods' notes cite mostly used earlier builds of the programs."], "on r²SCAN+rVV10": ["Aligned by the mean electrostatic potential, HSE06's valence-band top lies 0.15 eV below r²SCAN+rVV10's, and its conduction-band bottom 0.06 eV above r²SCAN+rVV10's, whose gap is 0.60 eV with the supercell's settings. Unless it is said below, a deep level stays put while those edges move, so its depth changes by that edge's shift.", "With r²SCAN+rVV10, VASP also relaxed the states that are stable or nearly so in a larger supercell, of 128 atoms whose images lie 16.8 Å apart, and corrected them likewise. That changed their energies by +0.01 eV at +1, +0.27 eV at 0 and +0.16 eV at −1. In that cell they and the perfect crystal were last relaxed with four k-points in place of one, which by itself changed their energies by up to 0.04 eV, except that a state with a trapped or a widely spread carrier kept one, and takes that change from a state without it. The results include those changes, while the structures are the first cell's. Any other charge takes the change of the nearest one that was repeated. Counting from the valence-band top, the first cell alone gave (+1/0) shallow, under 0.01 eV from the conduction-band bottom by a hydrogen-like model.", "The level (+1/0) is shallow: no deeper state of its electron was found by a search that began in PBEsol, and a hydrogen-like model with a calculated band mass of 0.19 free-electron masses binds it by under 0.01 eV. No negative state was found to be stable in the gap (though the crossing (+1/−1) lies only 0.18 eV inside the conduction band).", "At a charge of +1, it has 2 S at 2.31 Å and 2 Pb at 2.72 Å.", "At a charge of −1 it or the atoms near it can rearrange, but the best such structure that was found misses being stable by 0.35 eV where it comes nearest: it has 4 Pb at 2.78 to 2.83 Å and 4 S at 2.84 to 3.05 Å.", "Where Au has a partly filled d or f shell, its levels are less sure, since r²SCAN misplaces such a shell.", "The chemical potentials rest on energies at 0 K in r²SCAN+rVV10, by our DFT code, of the elements, the host and any competing phases, each relaxed within its symmetry and searched for lower magnetic states in small cells. Those phases were picked from lists of known and predicted crystals by earlier calculations and learned potentials' estimates, so one may have been missed. Unmeasured cells that seem to be only the host with a little of the guest weren't counted."], "on HSE06": ["Our DFT code then relaxed the perfect cell and three of the defect's structures in HSE06, on the same lattice but without dispersion forces. The perfect cell's atoms hardly moved. The valence-band top is the perfect cell's highest level, moved by HSE06's step from its k-point to the true top, and the gap of 0.8 eV is HSE06's by our DFT code.", "At each structure's end our DFT code searched for a lower electronic state, with the net spin free. The atoms were held in that search, so it can miss a state that is lower only once they have moved. For the states that count it found none more than 0.03 eV lower.", "With r²SCAN+rVV10, VASP also relaxed the states that are stable or nearly so in a larger supercell, of 128 atoms whose images lie 16.8 Å apart, and corrected them likewise. That changed their energies by +0.01 eV at +1, +0.27 eV at 0 and +0.16 eV at −1. In that cell they and the perfect crystal were last relaxed with four k-points in place of one, which by itself changed their energies by up to 0.04 eV, except that a state with a trapped or a widely spread carrier kept one, and takes that change from a state without it. HSE06 wasn't run in that cell, and its energies at those charges are given the same changes. Any other charge takes the change of the nearest one that was repeated.", "As the Fermi level rises through the gap, the defect's charge goes from +1 to 0. (+1/0) is shallow: no deeper state of its electron was found, and a hydrogen-like model with a calculated band mass of 0.19 free-electron masses binds it by under 0.01 eV. No negative state was found to be stable in the gap (though the crossing (+1/−1) lies only 0.20 eV inside the conduction band).", "Counting from the valence-band top, the study from r²SCAN+rVV10's energies, in the same gap, has (+1/0) shallow, under 0.01 eV from the conduction-band bottom by a hydrogen-like model.", "At a charge of +1, it has 2 S at 2.31 Å and 2 Pb at 2.73 Å.", "At a charge of −1 it can rearrange, but the best such structure that was found misses being stable by 0.39 eV where it comes nearest: it has 4 S at 2.77 to 3.08 Å and 4 Pb at 2.78 to 2.87 Å.", "The defect's own relaxation in HSE06 gained 0.01 eV at +1, 0.01 eV at 0 and 0.04 eV at −1.", "Where Au has a partly filled d or f shell, its levels are less sure, since its starting structures and spins come from semilocal functionals, and a hybrid too can misplace such a shell.", "A shallow level's depth isn't the hybrid's own, since the model takes the mass and permittivity that the study in r²SCAN used."], "on DD-RSH-CAM": ["Our DFT code then relaxed the perfect cell and three of the defect's structures in DD-RSH-CAM, on the same lattice but without dispersion forces. The perfect cell's atoms hardly moved. The valence-band top is the perfect cell's highest level, moved by DD-RSH-CAM's step from its k-point to the true top, and the gap of 0.6 eV is DD-RSH-CAM's by our DFT code. DD-RSH-CAM's share of exact exchange falls from 100% at short range to 7% at long range, which is the inverse of the crystal's electronic permittivity, and is half way between at 0.4 Å.", "At each structure's end our DFT code searched for a lower electronic state, with the net spin free. The atoms were held in that search, so it can miss a state that is lower only once they have moved. For the states that count it found none more than 0.03 eV lower.", "With r²SCAN+rVV10, VASP also relaxed the states that are stable or nearly so in a larger supercell, of 128 atoms whose images lie 16.8 Å apart, and corrected them likewise. That changed their energies by +0.01 eV at +1, +0.27 eV at 0 and +0.16 eV at −1. In that cell they and the perfect crystal were last relaxed with four k-points in place of one, which by itself changed their energies by up to 0.04 eV, except that a state with a trapped or a widely spread carrier kept one, and takes that change from a state without it. DD-RSH-CAM wasn't run in that cell, and its energies at those charges are given the same changes. Any other charge takes the change of the nearest one that was repeated.", "As the Fermi level rises through the gap, the defect's charge goes from +1 to 0. (+1/0) is shallow: no deeper state of its electron was found, and a hydrogen-like model with a calculated band mass of 0.19 free-electron masses binds it by under 0.01 eV. No negative state was found to be stable in the gap (though the crossing (+1/−1) lies only 0.19 eV inside the conduction band).", "Counting from the valence-band top, the study from r²SCAN+rVV10's energies, in HSE06's gap of 0.8 eV, has (+1/0) shallow, under 0.01 eV from the conduction-band bottom by a hydrogen-like model.", "At a charge of +1, it has 2 S at 2.32 Å and 2 Pb at 2.73 Å.", "At a charge of −1 it can rearrange, but the best such structure that was found misses being stable by 0.39 eV where it comes nearest: it has 4 S at 2.75 to 3.06 Å and 4 Pb at 2.79 to 2.89 Å.", "The defect's own relaxation in DD-RSH-CAM gained 0.01 eV at +1, 0.01 eV at 0 and 0.05 eV at −1.", "Where Au has a partly filled d or f shell, its levels are less sure, since its starting structures and spins come from semilocal functionals, and a hybrid too can misplace such a shell.", "A shallow level's depth isn't the hybrid's own, since the model takes the mass and permittivity that the study in r²SCAN used."]}, "run_times": ["HSE06 single point, with a search for lower states, in our DFT code (54 atoms): 217 s on 8 vCPUs (AMD EPYC).", "HSE06 relaxation, with a search for lower states, in our DFT code, 4 runs (54 to 55 atoms): 83 to 499 s each on 8 vCPUs (AMD EPYC, Intel Xeon).", "HSE06 band edges of the host in our DFT code (2 atoms): 6 s on 16 vCPUs (AMD EPYC).", "DD-RSH-CAM single point, with a search for lower states, in our DFT code (54 atoms): 267 s on 8 vCPUs (AMD EPYC).", "DD-RSH-CAM relaxation, with a search for lower states, in our DFT code, 4 runs (54 to 55 atoms): 235 to 527 s each on 8 vCPUs (AMD EPYC, Intel Xeon).", "DD-RSH-CAM band edges of the host in our DFT code (2 atoms): 12 s on 16 vCPUs (Intel Xeon).", "HSE06 single point of a reference in our DFT code (1 atoms): 9 s on 8 vCPUs (AMD EPYC).", "r²SCAN+rVV10 single point, with a search for lower states, in our DFT code, 2 runs (54 to 55 atoms): 37 to 93 s each on 8 vCPUs (AMD EPYC, Intel Xeon).", "r²SCAN+rVV10 single point of a reference in our DFT code (1 atoms): 5 s on 8 vCPUs (AMD EPYC)."]}